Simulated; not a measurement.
{"material": "amorphous SiO₂/largely crystalline HfO₂ with an oxide layer of 75% Zr and 25% Pr", "family": "dipole layers between amorphous silica and largely crystalline hafnia", "design": {"dopant": "Pr", "codopant": "Zr", "share": 75}, "added_cations_1e14_per_cm2": {"Pr": 1.81, "Zr": 5.44}, "method": "Learned potentials made this structure. NEP89 quenched the two films, and PET-MAD relaxed them, and then, with every mass set to 25 u, melted the middle of the stack at 5000 K, held it at 3200 K for 4.5 ps, cooled it to 1400 K in 9 ps and then to 100 K, and relaxed it. r²SCAN in our DFT code at 500 eV (PAW, Γ point, dipole correction) then relaxed it for up to 12 steps, towards 0.12 eV/Å. Atoms tagged 0 stayed where the potentials put them, and those tagged 2 moved as one body. The undoped stacks' and crystalline oxides' values were calculated beforehand in our DFT code, with the same PAW files. A threshold shift is the vacuum step of a blank, which is the same stack with a layer of HfO₂, less this stack's. The learned potential is poor for open 4f shells, so it melted La in place of Pr, and only the DFT relaxation tells the two apart. There Pr is trivalent, with its 4f electrons held in the core, so their levels are left out of the gap.", "check_against_measurements": "This method missed its check: for six elements, differences between mean shifts were 0.32 V off, where 0.25 was allowed and predicting no change gives 0.44. That supports a large change's direction, and not its size. The other quantities are unchecked. No measured shift was compared for Pr. No measured shift was compared for Zr.", "limits": "There is no silicon channel, gate metal or fixed charge, and the layer was put at the interface by hand. The potentials have no explicit long-range electrostatics. PET-MAD's energies favour large dipoles more than r²SCAN's do, so it probably exaggerates differences between layers. The slab's free faces can set its gap. The melt's height is fixed by an assumed volume for each oxide, which the added thickness mostly repeats.", "note": "This is one small glass. Its step scatters from glass to glass by 0.6 to 1.2 V, depending on the layer, so only the mean of many is a prediction. A state's shares are as our DFT code divides it among the atoms, and another division would give other shares.", "caution": "Some of these results are doubtful; see the notes after them.", "zero_of_the_shifts": "The blank only adds HfO₂ to HfO₂, which should shift nothing, yet its vacuum step lies 0.26 ± 0.05 V from that of the stack with no layer, for an unknown cause. So the zero of these shifts is unsure by about that much, and those from the blank were mostly more negative than the measured ones.", "threshold_shift_of_all_cells_V": {"mean": -0.261, "standard_error": 0.068, "cells": 128, "mean_from_the_stack_with_no_layer": 0.004}, "r2SCAN": {"vacuum_step_hafnia_less_silica_eV": -1.547, "slab_gap_eV": 4.185, "highest_filled_state_shares": {"O": 0.94, "Si": 0.04, "Hf": 0.0, "Pr": 0.01, "Zr": 0.01}, "lowest_empty_state_shares": {"O": 0.39, "Si": 0.0, "Hf": 0.59, "Pr": 0.0, "Zr": 0.01}, "threshold_shift_V": -0.143, "largest_force_left_eV_per_angstrom": 0.106, "dopants": {"Pr": {"effective_coordination_number": 4.36, "oxygen_bond_angstrom": 2.378, "share_of_its_oxygens_on_Si": 0.7, "share_of_its_oxygens_on_Hf": 0.3}, "Zr": {"effective_coordination_number": 4.71, "oxygen_bond_angstrom": 2.048, "share_of_its_oxygens_on_Si": 0.41, "share_of_its_oxygens_on_Hf": 0.36}}, "Si_O_Si_bridges": 41, "oxygens_on_one_Si": 14, "O_O_bonds": 0}, "structure_from_the_learned_potentials": {"cell_angstrom": [10.5, 10.5, 29.0], "elements": "O O O O O O O O O Si O O Si Si O Si Si Si O O O O O O O Si O O O O O Si O O O O O O O O O O Si Si Si O Si O O O Si O O O Si Si O O Si Si Si O Si O Si Si O O Si O Si Si O Hf O O O O O O O Hf Hf O O O Hf Hf O Hf O O O Hf Hf O Hf O O O Hf O O O O O O Hf O O O O Hf O O Hf O Hf Hf O O O O Hf O Hf O O O O O Hf O Hf Hf O Hf Hf O Hf O Hf O O Pr O O O O O O O Pr Zr O O Zr Zr Zr O O O Zr O Zr O O", "tags": "10010001001010111010110111011000110111100011001000000010111011111011000022212112122111212112221111111212121121222111112212211211122222122122212211111111111111111111111", "positions_angstrom": [[4.496, 2.891, 8.303], [7.977, 2.748, 6.722], [0.426, 9.484, 7.304], [1.067, 6.162, 12.641], [2.584, 2.646, 5.594], [4.185, 0.449, 6.055], [9.515, 9.741, 5.117], [1.75, 5.711, 9.869], [2.039, 4.202, 7.621], [7.746, 1.691, 7.917], [1.44, 3.097, 15.548], [6.371, 1.012, 7.46], [3.389, 1.746, 8.855], [0.568, 9.525, 5.678], [9.16, 5.438, 16.931], [5.06, 4.3, 9.015], [1.355, 5.169, 11.377], [9.56, 9.828, 8.092], [6.601, 10.102, 10.174], [1.297, 8.131, 5.18], [8.506, 6.095, 10.001], [4.153, 0.473, 9.534], [8.597, 4.931, 5.48], [9.051, 6.612, 12.419], [7.682, 1.862, 9.531], [3.574, 3.152, 11.277], [0.085, 3.268, 6.092], [2.357, 8.148, 14.926], [4.816, 4.011, 10.606], [8.351, 9.051, 7.336], [9.152, 0.88, 7.922], [5.559, 10.349, 6.713], [3.763, 4.403, 15.941], [10.345, 4.515, 11.196], [2.138, 6.81, 7.356], [2.654, 2.505, 10.073], [9.192, 9.867, 9.739], [2.248, 3.258, 17.972], [2.501, 4.187, 11.951], [9.245, 4.48, 8.064], [2.243, 1.184, 7.747], [7.773, 6.522, 7.431], [8.971, 5.366, 11.357], [4.742, 8.001, 12.042], [9.147, 3.828, 6.556], [1.614, 5.299, 5.297], [2.243, 4.056, 16.53], [8.038, 7.598, 5.095], [1.598, 0.23, 5.345], [6.657, 4.666, 8.691], [1.607, 3.85, 6.102], [4.051, 5.562, 8.614], [10.165, 6.702, 6.46], [6.602, 9.758, 5.574], [7.996, 0.418, 10.327], [1.216, 6.734, 6.021], [2.606, 10.374, 13.518], [5.471, 3.879, 14.049], [5.168, 9.69, 9.531], [2.69, 1.112, 6.177], [4.767, 3.226, 15.382], [5.481, 6.588, 12.478], [10.4, 7.14, 13.263], [4.738, 8.415, 10.444], [2.172, 8.796, 13.468], [8.066, 5.465, 8.612], [4.137, 2.043, 12.253], [8.201, 0.954, 11.832], [8.619, 6.443, 6.059], [5.19, 9.317, 7.945], [2.451, 5.576, 8.369], [8.099, 9.102, 5.724], [5.574, 3.948, 22.088], [4.104, 7.449, 23.475], [2.808, 2.202, 23.85], [4.287, 5.713, 20.215], [5.25, 9.198, 23.901], [7.029, 5.769, 20.305], [10.37, 4.019, 18.746], [8.103, 3.95, 21.898], [6.836, 6.217, 15.277], [6.69, 5.698, 22.379], [1.439, 2.202, 22.375], [9.529, 9.214, 20.108], [9.49, 5.937, 19.934], [3.873, 1.916, 15.057], [1.441, 9.2, 22.373], [0.35, 5.967, 18.288], [0.002, 2.198, 23.902], [3.178, 0.461, 19.755], [7.871, 4.306, 11.919], [2.809, 9.203, 23.848], [2.807, 5.704, 23.849], [4.104, 0.448, 23.478], [8.64, 4.042, 19.87], [1.695, 2.225, 20.226], [3.132, 3.91, 19.8], [1.693, 7.64, 18.299], [9.335, 2.435, 16.902], [4.567, 0.626, 18.188], [5.67, 9.354, 18.151], [2.854, 7.45, 21.891], [1.775, 9.21, 20.307], [5.248, 5.698, 23.901], [9.475, 2.093, 19.951], [8.058, 5.701, 23.855], [4.263, 2.203, 20.076], [5.742, 2.232, 18.563], [0.324, 3.951, 22.089], [9.672, 7.735, 17.992], [0.325, 7.451, 22.088], [0.002, 9.2, 23.901], [9.354, 7.45, 23.481], [5.444, 9.12, 12.957], [6.959, 2.133, 20.204], [5.729, 5.694, 18.798], [5.188, 9.051, 16.311], [0.522, 9.25, 18.721], [4.102, 3.948, 23.479], [8.104, 0.45, 21.896], [1.752, 5.638, 19.993], [8.06, 2.202, 23.856], [8.105, 7.449, 21.896], [0.434, 2.093, 18.512], [1.63, 5.504, 16.784], [6.691, 2.2, 22.381], [4.228, 9.146, 19.663], [7.083, 0.506, 18.075], [6.952, 9.228, 20.13], [2.853, 0.45, 21.892], [5.576, 0.45, 22.089], [9.356, 0.449, 23.479], [0.325, 0.45, 22.085], [1.439, 5.702, 22.375], [3.112, 7.396, 19.744], [5.25, 2.199, 23.905], [6.692, 9.2, 22.378], [8.286, 0.415, 19.756], [5.578, 7.449, 22.088], [9.354, 3.949, 23.482], [8.059, 9.202, 23.854], [8.301, 7.567, 19.761], [2.851, 3.95, 21.894], [0.001, 5.7, 23.903], [4.12, 7.191, 15.717], [9.832, 7.078, 14.765], [7.976, 1.414, 14.56], [0.197, 2.13, 13.184], [0.342, 0.371, 15.445], [6.032, 2.882, 16.387], [4.416, 7.083, 18.083], [8.176, 9.201, 16.011], [5.31, 0.675, 13.575], [8.426, 7.258, 16.183], [8.3, 4.081, 14.359], [0.591, 8.6, 13.005], [8.81, 2.466, 13.054], [6.705, 5.296, 13.465], [8.979, 0.479, 16.081], [4.7, 4.014, 18.417], [3.159, 7.97, 12.442], [7.031, 7.352, 18.122], [8.115, 3.834, 16.344], [1.728, 0.4, 18.336], [1.614, 1.451, 14.407], [7.277, 4.059, 18.346], [9.729, 0.28, 18.121]]}, "structure_after_r2SCAN": {"cell_angstrom": [10.5, 10.5, 29.0], "elements": "O O O O O O O O O Si O O Si Si O Si Si Si O O O O O O O Si O O O O O Si O O O O O O O O O O Si Si Si O Si O O O Si O O O Si Si O O Si Si Si O Si O Si Si O O Si O Si Si O Hf O O O O O O O Hf Hf O O O Hf Hf O Hf O O O Hf Hf O Hf O O O Hf O O O O O O Hf O O O O Hf O O Hf O Hf Hf O O O O Hf O Hf O O O O O Hf O Hf Hf O Hf Hf O Hf O Hf O O Pr O O O O O O O Pr Zr O O Zr Zr Zr O O O Zr O Zr O O", "tags": "10010001001010111010110111011000110111100011001000000010111011111011000022212112122111212112221111111212121121222111112212211211122222122122212211111111111111111111111", "positions_angstrom": [[4.482, 2.925, 8.29], [7.977, 2.748, 6.722], [0.426, 9.484, 7.304], [1.18, 6.306, 12.577], [2.584, 2.646, 5.594], [4.185, 0.449, 6.055], [9.515, 9.741, 5.117], [1.797, 5.728, 9.875], [2.039, 4.202, 7.621], [7.746, 1.691, 7.917], [1.403, 3.666, 15.316], [6.371, 1.012, 7.46], [3.391, 1.783, 8.858], [0.568, 9.525, 5.678], [9.329, 5.97, 16.758], [5.059, 4.314, 9.011], [1.438, 5.203, 11.387], [9.56, 9.828, 8.092], [6.662, 10.051, 10.079], [1.297, 8.131, 5.18], [8.595, 6.199, 9.914], [4.205, 0.54, 9.499], [8.597, 4.931, 5.48], [9.163, 6.761, 12.291], [7.68, 1.86, 9.529], [3.67, 3.154, 11.333], [0.085, 3.268, 6.092], [1.988, 8.736, 15.026], [4.846, 4.06, 10.607], [8.351, 9.051, 7.336], [9.152, 0.88, 7.922], [5.559, 10.349, 6.713], [3.815, 4.933, 15.65], [10.409, 4.596, 11.198], [2.138, 6.81, 7.356], [2.718, 2.509, 10.135], [9.24, 9.85, 9.729], [2.351, 3.797, 17.699], [2.547, 4.194, 11.996], [9.245, 4.48, 8.064], [2.243, 1.184, 7.747], [7.773, 6.522, 7.431], [9.067, 5.491, 11.269], [4.854, 8.338, 12.123], [9.147, 3.828, 6.556], [1.614, 5.299, 5.297], [2.303, 4.573, 16.256], [8.038, 7.598, 5.095], [1.598, 0.23, 5.345], [6.657, 4.666, 8.691], [1.607, 3.85, 6.102], [4.051, 5.562, 8.614], [10.165, 6.702, 6.46], [6.602, 9.758, 5.574], [8.028, 0.396, 10.302], [1.216, 6.734, 6.021], [2.493, 10.766, 13.434], [5.507, 4.246, 13.826], [5.174, 9.742, 9.522], [2.69, 1.112, 6.177], [4.792, 3.685, 15.175], [5.61, 6.923, 12.476], [10.512, 7.362, 13.072], [4.596, 8.584, 10.52], [2.104, 9.202, 13.489], [8.066, 5.465, 8.612], [4.314, 2.126, 12.337], [8.309, 0.964, 11.777], [8.619, 6.443, 6.059], [5.19, 9.317, 7.945], [2.451, 5.576, 8.369], [8.099, 9.102, 5.724], [5.712, 4.51, 21.826], [4.242, 8.011, 23.214], [2.947, 2.764, 23.588], [4.412, 6.28, 19.954], [5.389, 9.76, 23.639], [7.15, 6.337, 20.046], [10.516, 4.566, 18.512], [8.242, 4.512, 21.636], [7.087, 6.411, 15.206], [6.829, 6.26, 22.117], [1.578, 2.764, 22.114], [9.661, 9.751, 19.87], [9.615, 6.493, 19.682], [3.831, 2.4, 15.02], [1.579, 9.762, 22.111], [0.473, 6.518, 18.061], [0.14, 2.76, 23.64], [3.289, 1.026, 19.481], [7.89, 4.484, 11.763], [2.948, 9.765, 23.586], [2.946, 6.267, 23.587], [4.242, 1.01, 23.216], [8.772, 4.588, 19.615], [1.819, 2.782, 19.958], [3.232, 4.464, 19.532], [1.844, 8.187, 18.038], [9.306, 2.963, 16.725], [4.692, 1.163, 17.926], [5.721, 9.846, 17.806], [2.992, 8.012, 21.629], [1.903, 9.766, 20.04], [5.387, 6.26, 23.639], [9.592, 2.648, 19.704], [8.197, 6.263, 23.593], [4.38, 2.765, 19.804], [5.838, 2.785, 18.303], [0.462, 4.513, 21.827], [9.795, 8.286, 17.743], [0.463, 8.013, 21.826], [0.141, 9.762, 23.639], [9.493, 8.012, 23.219], [5.695, 9.518, 12.774], [7.077, 2.663, 19.932], [5.847, 6.245, 18.545], [5.077, 9.642, 15.968], [0.642, 9.801, 18.458], [4.241, 4.51, 23.217], [8.242, 1.012, 21.634], [1.878, 6.197, 19.745], [8.198, 2.764, 23.594], [8.244, 8.011, 21.635], [0.513, 2.639, 18.231], [1.795, 6.073, 16.529], [6.83, 2.762, 22.119], [4.35, 9.707, 19.382], [7.208, 1.022, 17.758], [7.074, 9.78, 19.864], [2.992, 1.013, 21.63], [5.714, 1.012, 21.827], [9.495, 1.011, 23.218], [0.464, 1.012, 21.823], [1.577, 6.264, 22.113], [3.242, 7.963, 19.503], [5.389, 2.761, 23.644], [6.83, 9.762, 22.116], [8.387, 0.959, 19.502], [5.716, 8.011, 21.826], [9.492, 4.512, 23.22], [8.198, 9.765, 23.592], [8.422, 8.127, 19.506], [2.99, 4.512, 21.632], [0.139, 6.262, 23.641], [3.747, 7.629, 15.625], [9.9, 7.485, 14.552], [7.812, 1.684, 14.385], [0.124, 2.409, 13.052], [0.32, 0.911, 15.413], [6.066, 3.374, 16.179], [4.565, 7.693, 17.841], [8.119, 9.672, 15.86], [5.386, 0.806, 13.974], [8.532, 7.75, 15.982], [8.374, 4.305, 14.165], [0.718, 8.791, 12.701], [8.737, 2.633, 12.836], [6.825, 5.583, 13.323], [8.901, 0.984, 15.976], [4.789, 4.583, 18.156], [3.397, 8.277, 12.939], [7.144, 7.891, 17.86], [8.178, 4.452, 16.132], [1.838, 0.955, 18.072], [1.585, 1.904, 14.291], [7.356, 4.612, 18.131], [9.818, 0.816, 17.936]]}, "notes_on_the_results": {"known_limit": "Where our DFT code holds a lanthanide's 4f shell in the core, it uses pslibrary's PAW files with an added f projector. That projector was set by agreement with VASP, so a repeat in VASP isn't wholly independent. "}, "run_times": ["melt and quench of 2 cells with the learned potential PET-MAD, 64 runs (167 atoms): 2,138 to 7,939 s each on 4 vCPUs (AMD EPYC, Intel Xeon).", "r²SCAN relaxation in our DFT code, 128 runs (167 atoms): 136 to 1,283 s each on 16 vCPUs (AMD EPYC, Intel Xeon).", "HSE06 single point in our DFT code, 4 runs (167 atoms): 531 to 1,352 s each on 16 vCPUs (AMD EPYC, Intel Xeon)."]}